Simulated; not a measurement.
{"formula": "BaLa2In2O7", "space_group": "P4_2/mnm", "property": "point defect", "of": {"defect": "Zr on La's site"}, "method": {"name": "DD-RSH-CAM supercell at one k-point, with the atoms held where r²SCAN left them after a search in PBEsol, and corrected for its size", "program": "VASP 6.6.1, with our DFT code for the band gap and the permittivities, and pydefect 0.10.1 for the correction", "known_error": "Seventeen donors' levels were 0.19 eV from measured ones on average, but the six deeper than 0.1 eV were 0.4 off and the worst 1.7."}, "notes": ["Charges from +1 to −1 were calculated, in a supercell of 96 atoms whose images lie 8.4 Å apart. There, at one mean-value k-point, away from Γ, VASP relaxed eleven defect structures with PBEsol, and then, with r²SCAN, the best at each charge that the defect held. A relaxation stops, often at its first step in the second functional, once it is predicted to gain under 4 meV more in the first or 8 meV in the second, and that gain is counted. One that runs out of steps may have up to 50 meV left. The size correction (after Kumagai and Oba) uses a static permittivity of 22.", "VASP then ran DD-RSH-CAM on three of the defect's structures and on the perfect cell, with the atoms held. Those are the states that were stable in r²SCAN or might become so, with any other spin that lay lowest in PBEsol but that neither of the two could hold, and the hybrid hasn't tested any other charge. The valence-band top is the perfect cell's highest level, moved by r²SCAN's step from its k-point to the true top, and the gap of 5.2 eV is DD-RSH-CAM's by our DFT code. DD-RSH-CAM's share of exact exchange falls from 100% at short range to 23% at long range, which is the inverse of the crystal's electronic permittivity, and is half way between at 0.3 Å.", "The exact exchange is cut off at 7.1 Å, the radius of a sphere of the supercell's volume, but the nearest images lie only 8.4 Å apart. A bond's or an ion's electrons spread over an Å or two, so they partly exchange with their own copies, which lowers the valence band, and can put a level in DD-RSH-CAM too high in the gap by perhaps 0.2 eV.", "The remaining notes are on the crystal's structure and ground state.", "The gap in r²SCAN is typically 20 to 30% too narrow, by our tests."], "caution": "Some of these results are doubtful; see the notes after them.", "values": {"stable_charges": null, "transition_levels": null}, "structure": {"cell": {"a": 5.942, "c": 20.798}, "sites": [["Ba", "4f", 0.2421, 0.2421, 0], ["La", "8j", 0.2257, 0.2257, 0.1846], ["In", "8j", 0.2424, 0.2424, 0.3989], ["O", "4e", 0, 0, 0.0914], ["O", "4e", 0, 0, 0.3679], ["O", "4g", 0.2969, 0.7031, 0], ["O", "8h", 0, 0.5, 0.1131], ["O", "8j", 0.3136, 0.3136, 0.29]], "relaxed_in": "r²SCAN", "starting_structure": "a measured one from the Crystallography Open Database"}, "ground_state": {"method": "r²SCAN", "program": "our DFT code", "energy_above_hull_meV_per_atom": 0, "magnetic_order": "none"}, "notes_on_the_results": {"notes": ["Its levels in DD-RSH-CAM aren't settled, since the exact exchange reaches too far for a supercell of this shape.", "Counting from the valence-band top, the study from r²SCAN's energies, in HSE06's gap of 4.1 eV, has (+1/−1) at 3.66 eV. That puts (+1/−1) 0.43 eV below HSE06's conduction-band bottom.", "These further numbers aren't settled. By DD-RSH-CAM's own states, at +1, 0 and −1, (+1/−1) lies 0.53 eV below the conduction-band bottom."]}, "run_times": {"this_property": ["Our DFT code, r²SCAN DFPT permittivity and Born charges with their ground state (48 atoms, 16 k-points, further k-points of its own for the field's response): 76 s on 16 vCPUs (AMD EPYC).", "Our DFT code, RPA@r²SCAN dielectric matrix at one q-point with its ground state (48 atoms, 2 k-points, 3,063 empty bands, 100 eV screening cutoff): 5.1 min on 16 vCPUs (AMD EPYC).", "Our DFT code, DD-RSH-CAM single point (48 atoms, 16 k-points): 3.6 min on 32 vCPUs (AMD EPYC).", "Our DFT code, DD-RSH-CAM's screened stand-in single point with band energies (48 atoms, 16 k-points, bands at 1 k-point): 4.5 min on 32 vCPUs (AMD EPYC).", "Our DFT code, r²SCAN single point (48 atoms, 16 k-points): 24 s on 4 vCPUs (AMD EPYC).", "Our DFT code, HSE06 single point with band energies (48 atoms, 16 k-points, bands at 1 k-point): 5.1 min on 32 vCPUs (AMD EPYC).", "Our DFT code, r²SCAN single point with band energies (48 atoms, 36 k-points, bands at 4 k-points): 16 s on 16 vCPUs (AMD EPYC).", "Our DFT code, r²SCAN DFPT Γ-point phonons, permittivity and Born charges with their ground state (48 atoms, 16 k-points, further k-points of its own for the field's response): 3.8 min on 16 vCPUs (AMD EPYC).", "pydefect, finite-size charge corrections, 18 runs: 2 to 7 s each on 4 vCPUs, summing to 51 s.", "Its runs, timed or not, include those on the perfect crystal, and the semilocal search for the defect's structures."]}}